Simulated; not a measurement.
{"formula": "AgSbOS", "space_group": "P2_1", "property": "Mössbauer parameters", "of": {"nucleus": "121Sb"}, "method": {"name": "r²SCAN", "program": "dft", "known_error": "In our tests its isomer shifts missed 16 measured ones by 0.5 mm/s on average, and its quadrupole couplings missed 83 measured ones of various elements, three of them Sb's, by 10% in the median."}, "notes": ["The parameters are for atoms at rest. Velocities are for the γ ray of 37.13 keV. The coupling is eQVzz, for the ground level's tabulated quadrupole moment Q of −543 mb (Stone, IAEA, INDC(NDS)-0833, 2021). A site's number counts its element's sites in the structure's order.", "The isomer shift is against InSb, from the density at the nucleus by a straight line that is fitted to the measured shifts of 16 sites. In our tests that line put InSb itself at +0.47 mm/s, and not at zero. How well it ranks similar crystals hasn't been tested.", "Spin–orbit coupling is left out, which can move the gradients at and beside Sb. In our tests it moved some heavy elements' by next to nothing, and Bi's in Bi₂Se₃ by over half.", "The remaining notes are on the crystal's structure and ground state.", "r²SCAN puts Cu's and Ag's filled d levels too high, so such a compound's gap is typically 0.6 to 1.1 eV too narrow, and can close."], "caution": "The crystal's structure or ground state is in some doubt; see the notes after the results.", "values": {"sites": {"Sb1": {"isomer_shift_mm_per_s": -2.9, "quadrupole_coupling_mm_per_s": 13.63, "Vzz_1e21_V_per_m2": -31.1, "asymmetry": 0.71, "Vzz_axis": "at 60° to its shortest bond (to O)"}, "Sb2": {"isomer_shift_mm_per_s": -5.13, "quadrupole_coupling_mm_per_s": 13.19, "Vzz_1e21_V_per_m2": -30.1, "asymmetry": 0.38, "Vzz_axis": "at 69° to its shortest bond (to O)"}}, "mean_isomer_shift_mm_per_s": -4.02}, "structure": {"cell": {"a": 5.421, "b": 5.346, "c": 12.207, "beta": 102.36}, "sites": [["Ag", "2a", 0.0095, 0.0693, 0.1691], ["Ag", "2a", 0.3005, 0, -0.0082], ["Sb", "2a", -0.0771, 0.5734, 0.5668], ["Sb", "2a", 0.4124, 0.111, 0.7134], ["O", "2a", 0.1897, -0.1684, 0.5623], ["O", "2a", 0.2198, 0.3116, 0.5789], ["S", "2a", 0.057, 0.0563, 0.8062], ["S", "2a", 0.4997, 0.0298, 0.1831]], "relaxed_in": "r²SCAN", "starting_structure": "a calculated one from the Open Quantum Materials Database"}, "ground_state": {"method": "r²SCAN", "program": "dft", "energy_above_hull_meV_per_atom": 93, "magnetic_order": "none"}, "notes_on_the_results": {"notes": ["By Löwdin's projections, Sb1's valence shell holds 1.68 s and 1.96 p electrons, of which the p orbital along the axis of Vzz holds 0.90 electrons, and the two across it 0.53 each on average; Sb2's valence shell holds 1.80 s and 2.19 p electrons, of which the p orbital along the axis of Vzz holds 0.92 electrons, and the two across it 0.63 each on average. These counts move charge from anions to cations, so they compare only between sites with like neighbours, and to about 0.03 electron. In our tests such counts followed large changes of a gradient, but not always those of about 10%. In a few test crystals an s electron was worth about −19 mm/s of shift, and a p electron +1.", "The remaining notes are on the crystal's structure and ground state.", "The crystal's relaxation moved far from the starting structure."]}, "run_times": {"this_property": ["r²SCAN single point with electric field gradients (16 atoms, 120 k-points): 11 s on 16 vCPUs (AMD EPYC).", "r²SCAN single point (16 atoms, 120 k-points): 30 s on 16 vCPUs (Intel Xeon).", "Together these used 11 vCPU-minutes."]}}